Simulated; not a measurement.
{"formula": "Na3ScCr2S6", "space_group": "C2/m", "property": "altermagnetism and spin splitting", "method": {"name": "r²SCAN", "program": "dft", "known_error": "Its classing of a given order agreed with a second analysis for all 137 antiferromagnets in our tests, so it is as sure as the calculated order and structure."}, "notes": ["These values belong to the calculated collinear order, which may well not be the real one, and another order would have others.", "The remaining notes are on the crystal's structure and ground state.", "r²SCAN can choose the wrong magnetic order, or give one to a crystal that really has none."], "caution": "The crystal's structure or ground state is in some doubt; see the notes after the results.", "structure": {"cell": {"a": 6.28, "b": 10.877, "c": 6.856, "beta": 107.83}, "sites": [["Na", "2a", 0, 0, 0], ["Na", "4g", 0, 0.336, 0], ["Sc", "2d", 0, 0.5, 0.5], ["Cr", "4h", 0, 0.1669, 0.5], ["S", "4i", 0.2208, 0, 0.7073], ["S", "8j", 0.2434, 0.3258, 0.707]], "relaxed_in": "r²SCAN", "starting_structure": "a calculated one from the Alexandria database"}, "values": {"is_altermagnet": false, "largest_spin_moment_within_a_sphere_μB": 2.8}, "ground_state": {"method": "r²SCAN", "program": "dft", "energy_above_hull_meV_per_atom": 16, "magnetic_order": "antiferromagnetic", "kind_of_order_is_decided_in_this_method": false}, "notes_on_the_results": {"notes": ["In the calculated order, spins are parallel out to 6.28 Å, and opposed in all of the Cr–Cr pairs at 6.85 Å and in none at 7.25 Å. The real crystal's pattern can be another.", "It isn't an altermagnet, since a translation takes one spin's atoms to the other's, which makes the two spins' bands the same at every k-point. None of the orders that were searched is one.", "The remaining notes are on the crystal's structure and ground state.", "The magnetic order is undecided, since the lowest states are too close to rank with confidence.", "The gap depends on the order: in r²SCAN and on the same k-points, another state, with a net moment of 6.0 μB per formula unit, has a gap that is 0.12 eV narrower.", "Without a U, the gap in r²SCAN of a compound with moments on an open d shell can be several times too narrow."]}}